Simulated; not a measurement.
{"formula": "CsAgPSe3", "space_group": "P2_1/c", "property": "orbital make-up of the electronic states", "method": {"name": "r²SCAN+rVV10, with Löwdin's projections of the states", "program": "our DFT code", "known_error": "In our tests on 61 crystals, our DFT code and VASP agreed within 0.05 eV on a centre and 1 point on a share nine times in ten, but another choice of orbitals often changes a share by 10 to 60% of itself, and typically moves a centre by 0.1 eV, or by 0.3 for an early metal's d and 0.7 for a metal's p."}, "notes": ["Our DFT code projects the states on free atoms' orbitals, made orthogonal by Löwdin's method, and our own script averages over energy, so counts and shares are approximate.", "A shell's centre is the mean energy of the middle 80% of its filled states, over all its element's atoms, and its marks are the means around their 10% and 90% points. Its count includes its share of the bonds, so a formally empty shell has one too.", "Energies are from the valence-band top, and states are counted down to −12 eV, or −17 for Cs 5p, P 3p and Se 4p. A shell may have gaps between its marks, so its centre is a mean and needn't be a level. Weight in a distant band can pull a mark far out, and the centre too.", "The shares of the highest filled and the lowest empty state are means over any states that are degenerate with them. Those within 0.3 eV can differ, since a flatter band nearby can outweigh that state.", "The empty d shell of Cs isn't projected on, so the other atoms' shares take in part of that weight.", "These states are calculated without spin–orbit coupling, which would split Cs 5p and Se 4p.", "The remaining notes are on the crystal's structure and ground state.", "r²SCAN+rVV10 puts Cu's and Ag's filled d levels too high, so such a compound's gap is typically 0.6 to 1.1 eV too narrow, and can close."], "caution": "Some of these results are doubtful; see the notes after them.", "structure": {"cell": {"a": 6.784, "b": 12.468, "c": 10.251, "beta": 125.39}, "sites": [["Cs", "4e", 0.2425, 0.1676, 0.4877], ["Ag", "4e", 0.1801, 0.561, 0.639], ["P", "4e", 0.3468, 0.5409, 0.3834], ["Se", "4e", 0.0672, 0.0829, 0.7469], ["Se", "4e", 0.2379, 0.6808, 0.457], ["Se", "4e", 0.4926, 0.5922, 0.2514]], "relaxed_in": "r²SCAN+rVV10", "starting_structure": "a calculated one from the Materials Project"}, "values": {"filled_shells": {"Cs 5p": {"electrons_per_atom": 6.0, "centre_eV": -8.01, "lower_mark_eV": -8.1, "upper_mark_eV": -7.8}, "Ag 4d": {"electrons_per_atom": 9.8, "centre_eV": -3.46, "lower_mark_eV": -4.3, "upper_mark_eV": -1.8}, "P 3p": {"electrons_per_atom": 3.0, "centre_eV": null, "lower_mark_eV": null, "upper_mark_eV": -2.6}, "Se 4p": {"electrons_per_atom": 4.6, "centre_eV": -2.27, "lower_mark_eV": -5.8, "upper_mark_eV": -0.5}}, "shares_within_0.3_eV_of_the_valence_band_top_percent": {"Se 4p": 81, "Ag 4d": 14, "P 3p": 1, "the rest": 3}, "shares_within_0.3_eV_of_the_conduction_band_bottom_percent": {"Se 4p": 49, "P 3p": 6, "Ag 4d": 1, "the rest": 44}, "shares_of_the_highest_filled_state_percent": {"Se 4p": 86, "Ag 4d": 11, "P 3p": 1, "the rest": 2}, "shares_of_the_lowest_empty_state_percent": {"Se 4p": 46, "P 3p": 6, "Ag 4d": 1, "the rest": 47}}, "ground_state": {"method": "r²SCAN+rVV10", "program": "our DFT code", "energy_above_hull_meV_per_atom": 0, "magnetic_order": "none"}, "notes_on_the_results": {"notes": ["Part of P 3p lies far down, among the s bands, which pull its lower mark down to −13.0 eV, and can pull its centre too, which comes out at −6.40 eV, so neither is given as a value.", "The highest energy at which Cs 5p holds most of the states is −7.77 eV, and the next band begins 2.10 eV above that.", "The rest of the states lies in shells that aren't named, such as most elements' outer s, or in no orbital, as between the atoms. At the conduction-band bottom it is so large that the named shells are a poor description. Most metals' empty p shells aren't projected on, so their neighbours' counts and shares take in part of that weight."]}, "run_times": {"this_property": ["Our DFT code, r²SCAN+rVV10 single point with density of states (24 atoms, 36 k-points, 315-point k-mesh for the density of states): 1.9 min on 16 vCPUs (AMD EPYC)."]}}